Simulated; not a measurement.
{"material": "amorphous SiO₂/largely crystalline HfO₂ with an oxide layer of 50% La and 50% Mg", "family": "dipole layers between amorphous silica and largely crystalline hafnia", "design": {"dopant": "La", "codopant": "Mg", "share": 50}, "added_cations_1e14_per_cm2": {"La": 3.63, "Mg": 3.63}, "method": "Learned potentials made this structure. NEP89 quenched the two films, and PET-MAD relaxed them, and then, with every mass set to 25 u, melted the middle of the stack at 5000 K, held it at 3200 K for 4.5 ps, cooled it to 1400 K in 9 ps and then to 100 K, and relaxed it. r²SCAN at 500 eV (PAW, Γ point, dipole correction) then relaxed it for up to 12 steps, towards 0.12 eV/Å. Atoms tagged 0 stayed where the potentials put them, and those tagged 2 moved as one body. The undoped stacks' and crystalline oxides' values were calculated beforehand in the DFT code, with the same PAW files. A threshold shift is the vacuum step of a blank, which is the same stack with a layer of HfO₂, less this stack's.", "check_against_measurements": "This method missed its check: for six elements, differences between mean shifts were 0.32 V off, where 0.25 was allowed and predicting no change gives 0.44. That supports a large change's direction, and not its size. The other quantities are unchecked.", "limits": "There is no silicon channel, gate metal or fixed charge, and the layer was put at the interface by hand. The potentials have no explicit long-range electrostatics. PET-MAD's energies favour large dipoles more than r²SCAN's do, so it probably exaggerates differences between layers. The slab's free faces can set its gap. The melt's height is fixed by an assumed volume for each oxide, which the added thickness mostly repeats.", "note": "This is one small glass. Its step scatters from glass to glass by 0.6 to 1.2 V, depending on the layer, so only the mean of many is a prediction. A state's shares are as the DFT code divides it among the atoms, and another division would give other shares.", "zero_of_the_shifts": "The blank only adds HfO₂ to HfO₂, which should shift nothing, yet its vacuum step lies 0.26 ± 0.05 V from that of the stack with no layer, for an unknown cause. So the zero of these shifts is unsure by about that much, and those from the blank were mostly more negative than the measured ones.", "threshold_shift_of_all_cells_V": {"mean": -0.512, "standard_error": 0.077, "cells": 128, "mean_from_the_stack_with_no_layer": -0.247}, "r2SCAN": {"vacuum_step_hafnia_less_silica_eV": -1.222, "slab_gap_eV": 4.272, "highest_filled_state_shares": {"O": 0.95, "Si": 0.03, "Hf": 0.0, "La": 0.01, "Mg": 0.01}, "lowest_empty_state_shares": {"O": 0.39, "Si": 0.0, "Hf": 0.61, "La": 0.0, "Mg": 0.0}, "threshold_shift_V": -0.639, "largest_force_left_eV_per_angstrom": 0.075, "dopants": {"La": {"effective_coordination_number": 5.03, "oxygen_bond_angstrom": 2.399, "share_of_its_oxygens_on_Si": 0.44, "share_of_its_oxygens_on_Hf": 0.5}, "Mg": {"effective_coordination_number": 4.08, "oxygen_bond_angstrom": 2.019, "share_of_its_oxygens_on_Si": 0.57, "share_of_its_oxygens_on_Hf": 0.36}}, "Si_O_Si_bridges": 43, "oxygens_on_one_Si": 10, "O_O_bonds": 0}, "structure_from_the_learned_potentials": {"cell_angstrom": [10.5, 10.5, 29.0], "elements": "O O O O Si O Si O O O O O Si O O Si Si Si O Si Si O O O Si O Si O O Si O O O Si O O O O O Si Si O O Si O O O O O Si Si O O O O O O Si Si O Si O O O Si Si O O Si O O Si O Hf Hf O O O O O O O O O O O O Hf O O Hf Hf O O O Hf Hf O O Hf O Hf Hf O Hf Hf Hf Hf O O Hf O Hf O O O O O O O O O O Hf O O O O Hf Hf Hf Hf O O O O Hf O Hf O O Hf O O O La O La O O O O O Mg La O O Mg Mg La Mg O", "tags": "010011110010000101000110111100010010000011101100100010111111000110101101212112222211122112221222111211121121112222121111211121222112122222212111111111111111111111", "positions_angstrom": [[7.958, 3.794, 7.729], [6.214, 8.493, 10.062], [5.118, 6.359, 5.429], [9.864, 5.05, 6.178], [2.902, 9.664, 9.658], [0.918, 2.872, 9.921], [3.898, 5.043, 10.325], [8.699, 1.577, 12.588], [9.252, 0.925, 7.881], [0.346, 1.408, 5.748], [5.214, 6.033, 10.069], [6.62, 9.999, 7.743], [1.799, 3.466, 8.692], [5.679, 4.941, 7.518], [5.818, 0.955, 5.57], [9.586, 7.958, 14.825], [1.825, 1.175, 6.425], [1.867, 8.185, 13.968], [1.164, 7.209, 6.636], [4.845, 2.131, 6.121], [5.746, 4.946, 5.885], [6.45, 3.584, 9.795], [6.139, 1.955, 11.831], [1.703, 10.051, 6.431], [0.975, 1.362, 10.524], [6.873, 10.209, 12.769], [6.437, 6.996, 10.677], [6.979, 4.308, 12.39], [5.318, 7.782, 7.759], [0.31, 5.913, 7.21], [3.46, 8.271, 6.084], [4.476, 4.033, 11.497], [8.858, 8.914, 8.91], [5.643, 9.071, 8.692], [2.717, 8.614, 10.877], [2.117, 8.838, 8.509], [7.311, 4.863, 5.42], [4.976, 3.59, 5.369], [1.847, 2.175, 7.713], [2.095, 8.552, 6.911], [9.372, 7.447, 9.527], [1.969, 6.387, 18.302], [7.805, 0.531, 10.261], [9.296, 1.217, 6.251], [8.75, 6.892, 13.951], [3.286, 3.985, 9.209], [4.357, 10.012, 9.01], [9.771, 6.56, 8.236], [8.081, 6.72, 10.288], [6.4, 3.652, 8.202], [5.002, 7.804, 6.159], [8.697, 2.614, 5.675], [0.236, 7.445, 10.503], [8.28, 0.032, 5.702], [10.34, 0.317, 10.082], [9.901, 3.991, 12.695], [2.592, 5.983, 10.597], [8.981, 0.036, 9.232], [7.408, 0.874, 11.831], [0.316, 8.727, 14.046], [6.719, 10.214, 6.106], [3.318, 1.574, 5.847], [5.481, 2.404, 7.631], [0.823, 1.609, 12.139], [10.045, 2.458, 12.958], [8.514, 4.124, 6.233], [2.364, 0.606, 10.173], [6.064, 8.851, 5.481], [6.063, 3.543, 11.372], [6.365, 7.009, 12.255], [1.253, 4.799, 7.942], [1.781, 7.289, 11.123], [6.229, 2.445, 21.807], [8.602, 9.468, 19.521], [7.693, 2.442, 23.2], [4.445, 5.671, 17.674], [9.91, 5.876, 18.111], [0.975, 5.945, 21.811], [0.976, 9.449, 21.807], [0.978, 2.448, 21.817], [8.951, 9.458, 21.61], [3.74, 7.699, 23.566], [7.31, 9.432, 17.832], [7.906, 1.833, 17.513], [7.563, 4.039, 19.199], [6.546, 4.19, 23.629], [3.703, 9.459, 21.611], [1.036, 0.632, 18.38], [6.092, 3.909, 15.847], [3.738, 4.197, 23.577], [5.116, 7.693, 22.101], [7.698, 5.942, 23.199], [5.418, 8.006, 16.077], [1.301, 7.698, 23.619], [8.954, 2.446, 21.618], [5.11, 0.695, 22.099], [6.037, 4.34, 17.721], [4.891, 0.712, 19.95], [10.451, 2.472, 17.996], [10.36, 0.698, 22.102], [2.633, 1.846, 17.77], [6.038, 7.859, 17.948], [3.555, 9.61, 19.597], [6.551, 7.693, 23.625], [3.558, 5.771, 19.507], [6.233, 0.748, 18.052], [7.698, 9.446, 23.196], [3.633, 2.407, 19.452], [10.116, 0.721, 19.96], [2.05, 9.18, 18.277], [2.448, 5.945, 23.196], [6.225, 9.444, 21.811], [2.446, 2.446, 23.205], [8.986, 4.197, 23.573], [2.349, 0.721, 19.947], [1.294, 0.695, 23.628], [1.737, 4.319, 16.497], [2.499, 7.53, 15.308], [5.169, 2.504, 18.096], [7.098, 6.12, 17.838], [8.985, 0.694, 23.574], [7.502, 7.726, 19.72], [4.854, 4.26, 19.941], [8.472, 5.889, 19.477], [6.543, 0.695, 23.625], [5.71, 0.623, 15.982], [3.736, 0.698, 23.573], [1.297, 4.199, 23.631], [10.363, 7.698, 22.098], [8.814, 2.382, 19.389], [0.446, 7.766, 18.015], [10.362, 4.194, 22.105], [4.761, 9.645, 18.031], [8.953, 5.948, 21.613], [8.99, 7.699, 23.567], [3.705, 5.943, 21.613], [2.447, 9.45, 23.195], [3.703, 2.45, 21.619], [5.11, 4.191, 22.104], [10.114, 7.803, 19.889], [6.227, 5.941, 21.814], [0.784, 4.381, 18.258], [4.546, 7.654, 19.754], [1.106, 0.458, 16.268], [8.517, 9.157, 15.117], [6.589, 8.332, 14.051], [1.786, 7.13, 12.73], [5.384, 2.323, 14.499], [10.005, 4.152, 19.998], [9.959, 9.661, 17.958], [2.693, 9.573, 13.757], [0.079, 1.992, 14.44], [10.266, 7.482, 16.197], [1.671, 0.763, 13.803], [3.555, 9.935, 16.009], [3.188, 1.679, 14.732], [7.552, 0.725, 19.739], [2.832, 5.96, 16.419], [8.523, 5.354, 12.754], [9.236, 0.631, 15.975], [1.844, 2.422, 15.995], [2.33, 4.079, 19.523]]}, "structure_after_r2SCAN": {"cell_angstrom": [10.5, 10.5, 29.0], "elements": "O O O O Si O Si O O O O O Si O O Si Si Si O Si Si O O O Si O Si O O Si O O O Si O O O O O Si Si O O Si O O O O O Si Si O O O O O O Si Si O Si O O O Si Si O O Si O O Si O Hf Hf O O O O O O O O O O O O Hf O O Hf Hf O O O Hf Hf O O Hf O Hf Hf O Hf Hf Hf Hf O O Hf O Hf O O O O O O O O O O Hf O O O O Hf Hf Hf Hf O O O O Hf O Hf O O Hf O O O La O La O O O O O Mg La O O Mg Mg La Mg O", "tags": "010011110010000101000110111100010010000011101100100010111111000110101101212112222211122112221222111211121121112222121111211121222112122222212111111111111111111111", "positions_angstrom": [[7.958, 3.794, 7.729], [6.167, 8.465, 10.078], [5.118, 6.359, 5.429], [9.864, 5.05, 6.178], [2.897, 9.672, 9.669], [0.924, 2.875, 9.915], [3.844, 5.051, 10.269], [8.449, 1.543, 12.561], [9.252, 0.925, 7.881], [0.346, 1.408, 5.748], [5.149, 6.032, 10.008], [6.62, 9.999, 7.743], [1.799, 3.466, 8.692], [5.679, 4.941, 7.518], [5.818, 0.955, 5.57], [9.332, 7.985, 14.72], [1.825, 1.175, 6.425], [1.598, 8.304, 13.848], [1.164, 7.209, 6.636], [4.845, 2.131, 6.121], [5.746, 4.946, 5.885], [6.442, 3.631, 9.815], [5.919, 1.792, 11.622], [1.703, 10.051, 6.431], [0.922, 1.368, 10.533], [6.736, 10.049, 12.579], [6.432, 6.933, 10.577], [6.651, 4.007, 12.61], [5.318, 7.782, 7.759], [0.31, 5.913, 7.21], [3.46, 8.271, 6.084], [4.356, 4.002, 11.43], [8.858, 8.914, 8.91], [5.643, 9.071, 8.692], [2.745, 8.581, 10.852], [2.117, 8.838, 8.509], [7.311, 4.863, 5.42], [4.976, 3.59, 5.369], [1.847, 2.175, 7.713], [2.095, 8.552, 6.911], [9.36, 7.448, 9.502], [1.572, 6.596, 18.209], [7.756, 0.512, 10.187], [9.296, 1.217, 6.251], [8.457, 6.833, 14.02], [3.292, 3.991, 9.136], [4.357, 10.012, 9.01], [9.771, 6.56, 8.236], [8.033, 6.691, 10.128], [6.4, 3.652, 8.202], [5.002, 7.804, 6.159], [8.697, 2.614, 5.675], [0.211, 7.476, 10.48], [8.28, 0.032, 5.702], [10.324, 0.302, 10.059], [9.511, 4.05, 12.441], [2.529, 5.963, 10.564], [8.969, 0.027, 9.216], [7.237, 0.787, 11.729], [-0.002, 8.653, 13.789], [6.719, 10.214, 6.106], [3.318, 1.574, 5.847], [5.481, 2.404, 7.631], [0.575, 1.696, 12.101], [9.737, 2.553, 12.827], [8.514, 4.124, 6.233], [2.325, 0.596, 10.23], [6.064, 8.851, 5.481], [5.905, 3.41, 11.343], [6.485, 6.745, 12.152], [1.253, 4.799, 7.942], [1.75, 7.293, 11.086], [5.785, 2.658, 21.665], [8.208, 9.693, 19.375], [7.25, 2.656, 23.058], [4.056, 5.93, 17.561], [9.511, 6.106, 17.979], [0.532, 6.159, 21.668], [0.532, 9.663, 21.665], [0.534, 2.662, 21.675], [8.508, 9.672, 21.467], [3.296, 7.912, 23.424], [6.939, 9.652, 17.696], [7.567, 2.016, 17.359], [7.174, 4.239, 19.052], [6.102, 4.404, 23.487], [3.259, 9.673, 21.469], [0.65, 0.832, 18.222], [5.647, 4.231, 15.74], [3.294, 4.41, 23.435], [4.672, 7.907, 21.958], [7.254, 6.156, 23.057], [5.132, 8.223, 15.935], [0.857, 7.911, 23.477], [8.51, 2.66, 21.476], [4.666, 0.909, 21.957], [5.624, 4.582, 17.632], [4.483, 0.923, 19.809], [10.086, 2.68, 17.856], [9.916, 0.912, 21.96], [2.25, 2.04, 17.617], [5.666, 8.079, 17.837], [3.169, 9.828, 19.452], [6.107, 7.907, 23.483], [3.152, 5.983, 19.381], [5.862, 0.971, 17.897], [7.254, 9.66, 23.054], [3.232, 2.609, 19.297], [9.714, 0.92, 19.808], [1.669, 9.383, 18.152], [2.004, 6.159, 23.054], [5.781, 9.658, 21.668], [2.003, 2.66, 23.062], [8.542, 4.411, 23.431], [1.943, 0.931, 19.793], [0.85, 0.909, 23.486], [1.348, 4.541, 16.375], [2.252, 7.763, 15.225], [4.793, 2.715, 17.964], [6.713, 6.333, 17.721], [8.541, 0.908, 23.432], [7.1, 7.95, 19.575], [4.451, 4.476, 19.792], [8.077, 6.099, 19.337], [6.099, 0.909, 23.483], [5.41, 0.878, 15.821], [3.292, 0.912, 23.431], [0.854, 4.413, 23.489], [9.919, 7.912, 21.955], [8.43, 2.589, 19.231], [0.082, 7.988, 17.921], [9.918, 4.408, 21.963], [4.393, 9.861, 17.884], [8.509, 6.162, 21.471], [8.546, 7.913, 23.424], [3.262, 6.157, 21.471], [2.003, 9.664, 23.052], [3.259, 2.664, 21.476], [4.666, 4.405, 21.962], [9.703, 8.02, 19.772], [5.783, 6.155, 21.672], [0.382, 4.601, 18.122], [4.148, 7.877, 19.638], [0.73, 0.623, 16.082], [8.261, 9.188, 14.996], [6.37, 8.265, 13.945], [1.756, 7.167, 12.693], [5.018, 2.63, 14.377], [9.599, 4.368, 19.852], [9.574, 9.859, 17.802], [2.302, 9.748, 13.616], [-0.264, 2.221, 14.349], [10.111, 7.627, 16.07], [1.311, 0.926, 13.819], [3.268, 10.124, 15.833], [2.841, 1.891, 14.631], [7.148, 0.954, 19.593], [2.44, 6.178, 16.32], [8.064, 5.354, 12.765], [8.835, 0.77, 15.794], [1.454, 2.649, 15.859], [1.936, 4.28, 19.366]]}, "run_times": ["melt and quench of 2 cells with the learned potential PET-MAD, 64 runs (162 atoms): 2,331 to 4,431 s each on 4 vCPUs (AMD EPYC, Intel Xeon).", "r²SCAN relaxation, 128 runs (162 atoms): 132 to 919 s each on 16 vCPUs (AMD EPYC, Intel Xeon).", "HSE06 single point, 4 runs (162 atoms): 407 to 680 s each on 16 vCPUs (AMD EPYC, Intel Xeon)."]}